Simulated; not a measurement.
{"formula": "SiO2", "space_group": "Cm", "property": "band gap under pressure", "method": {"name": "r²SCAN, from cells of slightly less and more volume with the shape and atoms relaxed, at 0 K", "program": "dft", "known_error": "In our tests of r²SCAN on nine mostly stiff crystals without moments, the gap's dE/d ln V was on average 1.0 eV from the measured one and its dE/dP 7 meV per GPa, though a soft crystal's error per GPa can be many times that."}, "notes": ["The remaining notes are on the crystal's structure and ground state.", "A real form can lie above another if it is made at high pressure or temperature. DFT can also misrank two forms, as r²SCAN puts rutile above anatase, and hcp Co above bcc.", "The gap in r²SCAN is typically 20 to 30% too narrow, by our tests."], "caution": "Some of these results are doubtful; see the notes after them.", "structure": {"cell": {"a": 10.437, "b": 15.082, "c": 8.926, "beta": 105.6}, "sites": [["Si", "4b", 0, 0.1022, 0], ["Si", "4b", 0.0474, 0.2563, 0.7947], ["Si", "4b", 0.0985, 0.102, 0.3596], ["Si", "4b", 0.2077, 0.3975, 0.0193], ["Si", "4b", 0.2513, 0.2448, 0.5845], ["Si", "4b", 0.3054, 0.398, 0.3781], ["O", "2a", 0.0327, 0, 0.9714], ["O", "2a", 0.1469, 0, 0.3822], ["O", "2a", 0.6618, 0, -0.0016], ["O", "2a", 0.7705, 0, 0.4044], ["O", "4b", 0.0576, 0.1632, 0.8862], ["O", "4b", 0.069, 0.1291, 0.1785], ["O", "4b", 0.091, 0.3364, 0.9174], ["O", "4b", 0.1439, 0.2516, 0.6827], ["O", "4b", 0.2134, 0.1645, 0.4612], ["O", "4b", 0.237, 0.3696, 0.2001], ["O", "4b", 0.2494, 0.3373, 0.4934], ["O", "4b", 0.3407, 0.3839, 0.9617], ["O", "4b", 0.3968, 0.2254, 0.6964], ["O", "4b", 0.4649, 0.3856, 0.4165]], "relaxed_in": "r²SCAN", "starting_structure": "a measured one from the Crystallography Open Database"}, "values": {"gap_slope_with_pressure_meV_per_GPa": null, "gap_slope_with_log_volume_eV": null, "least_direct_gap_slope_with_log_volume_eV": null, "hydrostatic_bulk_modulus_GPa": null}, "ground_state": {"method": "r²SCAN", "program": "dft", "energy_above_hull_meV_per_atom": 21, "band_gap_eV": 6.39, "magnetic_order": "none"}, "notes_on_the_results": {"notes": ["Under pressure the structure rearranges, with atoms moving by up to 0.26 Å, so the numbers that follow may be far off, and don't count as results. With 2% less and more volume (steps of 0.02 in ln V), and the shape and atoms relaxed, the pressure changes by +0.43 and −1.30 GPa, which is a bulk modulus of 43.1 GPa. Each 1% of volume changes a by 0.57%, b by 0.25% and c by 0.22%, and the angles too. The r²SCAN gap changes by +47 meV when squeezed and by −100 meV when stretched. Those make no single slope. The squeezed side alone gives a dE/d ln V of −2.36 eV and the stretched side −5.02, and neither counts as a result. The least direct gap changes by +51 meV when squeezed and by −98 meV when stretched. Those make no single slope. The squeezed side alone gives a dE/d ln V of −2.56 eV and the stretched side −4.90, and neither counts as a result.", "Its elastic constants didn't settle whether the structure is mechanically stable, and these results are for it with its symmetry kept.", "The remaining notes are on the crystal's structure and ground state.", "The crystal's relaxation moved far from the starting structure.", "The crystal lies 21 meV per atom above another structure of this formula, a measured one (COD 9005017) in space group P3_221."]}, "run_times": {"this_property": ["r²SCAN relaxation in a fixed cell, 9 runs (36 atoms, 64 k-points): from 31 s (1 step) to 2.5 min (13 steps) on 16 vCPUs (AMD EPYC), summing to 16 min.", "r²SCAN single point with band energies, 3 runs (36 atoms, 18 k-points, bands at 30 k-points): 22 to 27 s each on 16 vCPUs (AMD EPYC), summing to 74 s.", "Together these used 4.7 vCPU-hours."]}}